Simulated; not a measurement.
{"material": "amorphous La₀.₇Ca₀.₃O₁.₃₅ on GaN", "family": "amorphous insulators on GaN and silicon carbide", "design": {"channel": "GaN", "host": "La", "guest": "Ca", "share": 0.3, "nitrogen": 0}, "what": "one cell of amorphous La₀.₇Ca₀.₃O₁.₃₅", "formula": "Ca12La28O54", "method": "Quenched from the melt with the learned potential PET-MAD, which also gave the vibrations, and relaxed with its cell in r²SCAN (our DFT code). The gap with vibrations is from one snapshot, so its difference from the gap at rest is noisy. A gap is at Γ. It passes over one filled level for every 20 anions, and up to as many empty ones that are spread over fewer than ten atoms. The optical permittivity is from r²SCAN in VASP.", "check_against_measurements": {"summary": "Barriers for holes were compared with 18 photoemission values from three groups, mostly of simple oxides on GaN. A change of insulator within one group's values was 0.63 eV off, against 1.03 eV for predicting no change, but among the metal oxides alone it was hardly better than predicting no change. Barriers for electrons failed the same check (1.6 eV off, no better than no change), and oxynitrides, the interface's own dipole and the other properties are unchecked.", "properties": {"barrier for holes": {"bar": "missed, with an error in a change of 0.63 eV, where 0.5 was allowed and predicting no change gives 1.03", "least_change_taken_as_resolved": "0.65 eV"}}, "failed": {"barrier for electrons": "an error in a change of 1.63 eV, against a bar of 0.50 and 1.60 for predicting no change"}}, "known_limit": "Against 12 measured cases on GaN and SiC, ten of this method's conduction edges were within about 0.8 eV, as often high as low. MgO's was about 3 eV too low, and that of an oxide of Al and Ti 1.5 eV too high. So a change in the barrier for electrons between insulators was no better than predicting none.", "caveats": ["By our own rule, a cell is partly crystallised if its cations' strongest Bragg peak is over half a perfect crystal's. Glassy ones have 0.15 to 0.4 of it, and some lie between.", "The hybrid's gaps of these glasses can miss those of real films by about 2 eV either way. Silica's is 9.9 eV against a measured 8.9 (Afanas'ev and Stesmans, 2000), and MgO's barriers on GaN are 2.3 eV for holes and 0.1 for electrons, against a measured 1.2 and 2.8 (Supardan and colleagues, 2019)."], "quench_ps": 13.8, "partly_crystallised": false, "density_g_cm3": 5.194, "optical_permittivity_zz": 3.922, "gap_ev": {"r2scan": 3.381, "hse06": 4.354, "dielectric_dependent_pbe0": 5.133, "dielectric_dependent_pbe0_with_vibrations": 4.985}, "cations": {"Ca": {"anions_around": 5.25, "median_bond_angstrom": 2.324}, "La": {"anions_around": 6.071, "median_bond_angstrom": 2.442}}, "largest_force_left_ev_angstrom": 0.167, "structure_from_learned_potential": {"lattice_angstrom": [[11.87, 0.0, 0.0], [0.0, 11.87, 0.0], [0.0, 0.0, 11.87]], "sites_fractional": [["O", 0.0175, 0.8325, 0.1211], ["Ca", 0.6892, 0.2526, 0.355], ["La", 0.691, 0.9956, 0.8817], ["La", 0.1367, 0.5159, 0.3642], ["La", 0.3495, 0.5362, 0.6013], ["La", 0.488, 0.1401, 0.1287], ["O", 0.3257, 0.7853, 0.1735], ["O", 0.015, 0.0945, 0.8684], ["Ca", 0.8551, 0.5048, 0.7998], ["O", 0.8226, 0.3665, 0.6569], ["La", 0.3798, 0.3533, 0.8887], ["La", 0.9106, 0.0036, 0.4961], ["La", 0.8133, 0.5017, 0.2223], ["O", 0.0384, 0.2212, 0.5963], ["O", 0.5404, 0.5764, 0.4835], ["La", 0.6585, 0.4619, 0.5996], ["O", 0.4791, 0.4283, 0.7097], ["Ca", 0.9903, 0.9074, 0.785], ["La", 0.228, 0.2753, 0.1892], ["O", 0.5266, 0.2664, 0.9864], ["O", 0.3052, 0.3308, 0.5341], ["O", 0.4184, 0.3191, 0.2027], ["O", 0.8584, 0.5136, 0.0067], ["La", 0.9582, 0.1609, 0.2501], ["Ca", 0.5429, 0.4263, 0.102], ["O", 0.9236, 0.6906, 0.7949], ["La", 0.4893, 0.6382, 0.8349], ["La", 0.7013, 0.7105, 0.4336], ["Ca", 0.1807, 0.1808, 0.4703], ["O", 0.2507, 0.504, 0.7774], ["O", 0.7405, 0.1784, 0.86], ["La", 0.2357, 0.9699, 0.2479], ["O", 0.9916, 0.3674, 0.8386], ["Ca", 0.1812, 0.7936, 0.0459], ["Ca", 0.4382, 0.8673, 0.0172], ["O", 0.4452, 0.514, 0.9721], ["La", 0.4977, 0.0046, 0.4142], ["O", 0.6891, 0.3429, 0.1812], ["O", 0.5918, 0.9798, 0.0486], ["La", 0.2015, 0.0958, 0.9195], ["O", 0.875, 0.8091, 0.4793], ["O", 0.8263, 0.1023, 0.1003], ["O", 0.1168, 0.7136, 0.4132], ["O", 0.3372, 0.0224, 0.0616], ["La", 0.7493, 0.7604, 0.7163], ["La", 0.7817, 0.2735, 0.0254], ["O", 0.3482, 0.8827, 0.4079], ["O", 0.4799, 0.5621, 0.2206], ["O", 0.6739, 0.5926, 0.7847], ["O", 0.0945, 0.8039, 0.6613], ["O", 0.6254, 0.8192, 0.5719], ["La", 0.4557, 0.4205, 0.3649], ["O", 0.4536, 0.0432, 0.5992], ["La", 0.4408, 0.233, 0.6318], ["Ca", 0.3277, 0.5934, 0.0945], ["O", 0.0977, 0.2933, 0.3448], ["O", 0.358, 0.7142, 0.6831], ["O", 0.8008, 0.7117, 0.206], ["O", 0.5582, 0.2983, 0.4882], ["O", 0.6137, 0.0891, 0.2779], ["O", 0.9389, 0.3315, 0.1411], ["O", 0.9514, 0.5604, 0.3363], ["O", 0.1137, 0.095, 0.1387], ["Ca", 0.4724, 0.8673, 0.666], ["La", 0.9244, 0.3678, 0.4872], ["O", 0.1947, 0.472, 0.1736], ["Ca", 0.9845, 0.67, 0.5712], ["Ca", 0.9716, 0.9959, 0.0303], ["La", 0.9047, 0.7086, 0.001], ["O", 0.1063, 0.0048, 0.4196], ["La", 0.1842, 0.7002, 0.8036], ["O", 0.7905, 0.6179, 0.5856], ["O", 0.3371, 0.7252, 0.9392], ["O", 0.5658, 0.8358, 0.8306], ["La", 0.9676, 0.7772, 0.3016], ["O", 0.2164, 0.2939, 0.9939], ["O", 0.2876, 0.2168, 0.7707], ["La", 0.7196, 0.9372, 0.1984], ["O", 0.8816, 0.9712, 0.2998], ["O", 0.8565, 0.1878, 0.4195], ["O", 0.0959, 0.6336, 0.9836], ["La", 0.4242, 0.7166, 0.3306], ["O", 0.341, 0.1122, 0.3081], ["Ca", 0.1922, 0.8522, 0.5122], ["O", 0.5868, 0.843, 0.3216], ["O", 0.3209, 0.5593, 0.4085], ["La", 0.1384, 0.3555, 0.7055], ["O", 0.0749, 0.4893, 0.5673], ["O", 0.1434, 0.8988, 0.8991], ["La", 0.0572, 0.4381, 0.0143], ["O", 0.8405, 0.8867, 0.9314], ["O", 0.7544, 0.4308, 0.4041], ["La", 0.8948, 0.1918, 0.7437], ["O", 0.8454, 0.9956, 0.6895]]}, "structure_after_r2scan": {"lattice_angstrom": [[12.282, -0.325, -0.051], [-0.325, 10.86, 0.284], [-0.051, 0.284, 12.565]], "sites_fractional": [["O", 0.9824, 0.7642, 0.1356], ["Ca", 0.6934, 0.2438, 0.3702], ["La", 0.6904, 0.9809, 0.9307], ["La", 0.1435, 0.5446, 0.3117], ["La", 0.3653, 0.5163, 0.5918], ["La", 0.5097, 0.1674, 0.1402], ["O", 0.2899, 0.7808, 0.1851], ["O", 0.0678, 0.1392, 0.8117], ["Ca", 0.8744, 0.5141, 0.7352], ["O", 0.8195, 0.346, 0.6356], ["La", 0.3943, 0.3524, 0.9024], ["La", 0.9465, 0.0328, 0.4883], ["La", 0.8004, 0.51, 0.2408], ["O", 0.0393, 0.2195, 0.564], ["O", 0.5225, 0.5488, 0.4698], ["La", 0.6494, 0.412, 0.5813], ["O", 0.4935, 0.411, 0.7074], ["Ca", 0.0251, 0.9074, 0.7835], ["La", 0.2318, 0.2848, 0.1692], ["O", 0.5773, 0.2849, 0.997], ["O", 0.2838, 0.3032, 0.5856], ["O", 0.4007, 0.3596, 0.1188], ["O", 0.7545, 0.5333, 0.0659], ["La", 0.9474, 0.1786, 0.2249], ["Ca", 0.5744, 0.4766, 0.0881], ["O", 0.9305, 0.7202, 0.7425], ["La", 0.5751, 0.6106, 0.8024], ["La", 0.6816, 0.7055, 0.4539], ["Ca", 0.1938, 0.2172, 0.4434], ["O", 0.2608, 0.472, 0.77], ["O", 0.7397, 0.1621, 0.8485], ["La", 0.2346, 0.977, 0.256], ["O", 0.9189, 0.3672, 0.8678], ["Ca", 0.144, 0.7363, 0.0547], ["Ca", 0.4025, 0.8739, 0.0542], ["O", 0.474, 0.5437, 0.9459], ["La", 0.5133, 0.0022, 0.4354], ["O", 0.6213, 0.3533, 0.2333], ["O", 0.5723, 0.9587, 0.0782], ["La", 0.202, 0.0878, 0.9403], ["O", 0.8797, 0.8042, 0.5022], ["O", 0.8095, 0.0913, 0.0807], ["O", 0.1315, 0.731, 0.4221], ["O", 0.3364, 0.0557, 0.0965], ["La", 0.7783, 0.8168, 0.6891], ["La", 0.7714, 0.3034, 0.9909], ["O", 0.352, 0.9027, 0.3826], ["O", 0.4764, 0.5826, 0.2107], ["O", 0.7469, 0.5829, 0.8474], ["O", 0.1506, 0.8187, 0.676], ["O", 0.6211, 0.8767, 0.557], ["La", 0.4629, 0.3953, 0.3349], ["O", 0.3915, 0.0036, 0.5896], ["La", 0.4216, 0.1938, 0.6531], ["Ca", 0.3507, 0.579, 0.0788], ["O", 0.1033, 0.3235, 0.3165], ["O", 0.3964, 0.6889, 0.689], ["O", 0.7727, 0.7152, 0.2855], ["O", 0.5467, 0.2441, 0.4877], ["O", 0.6173, 0.0835, 0.2871], ["O", 0.9163, 0.3556, 0.1195], ["O", 0.9595, 0.5497, 0.3456], ["O", 0.0984, 0.1007, 0.1358], ["Ca", 0.489, 0.8666, 0.6805], ["La", 0.936, 0.3831, 0.4841], ["O", 0.1813, 0.5095, 0.1318], ["Ca", 0.0277, 0.6977, 0.585], ["Ca", 0.961, 0.9545, 0.0556], ["La", 0.8752, 0.6698, 0.9564], ["O", 0.1248, 0.0199, 0.4168], ["La", 0.2289, 0.6784, 0.8024], ["O", 0.7069, 0.6118, 0.6296], ["O", 0.306, 0.7397, 0.9563], ["O", 0.615, 0.8354, 0.8064], ["La", 0.9585, 0.7784, 0.3239], ["O", 0.2138, 0.3026, 0.9738], ["O", 0.3438, 0.1688, 0.8186], ["La", 0.7053, 0.9227, 0.2193], ["O", 0.8882, 0.9737, 0.2874], ["O", 0.868, 0.2022, 0.3962], ["O", 0.065, 0.6123, 0.9288], ["La", 0.4069, 0.7088, 0.3284], ["O", 0.3338, 0.1918, 0.3082], ["Ca", 0.2322, 0.8903, 0.5225], ["O", 0.5698, 0.828, 0.3395], ["O", 0.3102, 0.5054, 0.3938], ["La", 0.138, 0.3211, 0.7063], ["O", 0.035, 0.4882, 0.6274], ["O", 0.1012, 0.9048, 0.9493], ["La", 0.0579, 0.417, 0.9927], ["O", 0.8484, 0.8771, 0.9211], ["O", 0.7492, 0.4404, 0.4223], ["La", 0.8894, 0.1898, 0.7468], ["O", 0.8916, 0.9979, 0.6686]]}, "run_times": ["r²SCAN and HSE06 on the channel's crystal in our DFT code (4 atoms): 11 s on 16 vCPUs (Intel Xeon).", "melt, quench and vibrations of the glass with PET-MAD, 6 runs (94 atoms): 1,163 to 2,725 s each on 4 vCPUs (AMD EPYC, Intel Xeon).", "r²SCAN relaxation of the glass in our DFT code, 6 runs (94 atoms): 136 to 873 s each on 16 vCPUs (AMD EPYC, Intel Xeon).", "levels of the glass in our DFT code, once with HSE06 and twice with dielectric-dependent PBE0, 6 runs (94 atoms): 455 to 808 s each on 16 vCPUs (AMD EPYC, Intel Xeon).", "melt and quench of the insulator on the channel with PET-MAD, 10 runs (278 atoms): 1,250 to 2,015 s each on 16 vCPUs (AMD EPYC).", "r²SCAN relaxation of the stack in our DFT code, 10 runs (368 atoms): 431 to 1,624 s each on 16 vCPUs (AMD EPYC, Intel Xeon)."]}